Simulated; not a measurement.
{"formula": "Ca3Mn2O7", "space_group": "Cmcm", "property": "band gap and magnetic moments under pressure", "method": {"name": "r²SCAN+U (U = 1.7 eV on Mn), from cells of slightly less and more volume with the shape and atoms relaxed, at 0 K", "program": "dft", "known_error": "In our tests of r²SCAN on nine mostly stiff crystals without moments, the gap's dE/d ln V was on average 1.0 eV from the measured one and its dE/dP 7 meV per GPa, though a soft crystal's error per GPa can be many times that, and those tests say nothing of a magnet's slopes."}, "notes": ["The remaining notes are on the crystal's structure and ground state.", "In our tests on oxides, the gap in r²SCAN with a U missed measured ones by 0.5 eV on average, and was about as often too wide as too narrow.", "r²SCAN+U can choose the wrong magnetic order, or give one to a crystal that really has none."], "caution": "Some of these results are doubtful; see the notes after them.", "structure": {"cell": {"a": 19.068, "b": 5.318, "c": 5.237}, "sites": [["Ca", "4c", 0, 0.2447, 0.25], ["Ca", "8g", 0.1854, 0.2387, 0.25], ["Mn", "8g", 0.0986, 0.7482, 0.25], ["O", "4c", 0, 0.683, 0.25], ["O", "8e", 0.0849, 0, 0], ["O", "8e", 0.3886, 0, 0], ["O", "8g", 0.1964, 0.7999, 0.25]], "relaxed_in": "r²SCAN+U (U = 1.7 eV on Mn)", "starting_structure": "a calculated one from the Materials Project"}, "values": {"gap_slope_with_pressure_meV_per_GPa": 24.6, "gap_slope_with_log_volume_eV": -4.12, "least_direct_gap_slope_with_log_volume_eV": -4.12, "log_moment_slope_with_log_volume": 0.45, "hydrostatic_bulk_modulus_GPa": 167}, "ground_state": {"method": "r²SCAN+U", "program": "dft", "energy_above_hull_meV_per_atom": 10, "band_gap_eV": 1.57, "magnetic_order": "antiferromagnetic"}, "notes_on_the_results": {"notes": ["With 2% less and more volume (steps of 0.02 in ln V), and the shape and atoms relaxed, in the same magnetic order, the pressure changes by +3.51 and −3.19 GPa, which is a bulk modulus of 167 GPa. Each 1% of volume changes a by 0.34%, b by 0.30% and c by 0.36%.", "The r²SCAN+U gap changes by +84 meV when squeezed and by −81 meV when stretched, so dE/d ln V is −4.12 eV and dE/dP is 24.6 meV per GPa.", "The gap stays direct, so the least direct gap has nearly the same slope.", "The integral of the spin density's size, which is 0.52 μB per atom, changes by −0.87% when squeezed and by +0.92% when stretched, so d ln m/d ln V is 0.45.", "Its elastic constants didn't settle whether the structure is mechanically stable, and these results are for it with its symmetry kept."]}, "run_times": {"this_property": ["r²SCAN+U relaxation in a fixed cell, 6 runs (48 atoms, 72 k-points, spin-polarised): from 49 s to 2.0 min (both of those: 3 steps) on 16 vCPUs (Intel Xeon), summing to 7.9 min.", "r²SCAN+U single point with band energies, 3 runs (48 atoms, 72 k-points, bands at 25 k-points, spin-polarised): 24 to 57 s each on 16 vCPUs, summing to 2.3 min.", "Together these used 2.7 vCPU-hours."]}}